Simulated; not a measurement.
{"formula": "Ca6Pd5Pt", "space_group": "Cmmm", "property": "electric field gradients and quadrupole couplings", "method": {"name": "r²SCAN", "program": "dft", "known_error": "In our tests on 74 crystals, 83 quadrupole couplings of various elements lay typically 10% from the measured ones, and within 25% four times in five, though small ones can be far off."}, "notes": ["Spin–orbit coupling is left out, which can move the gradients at and beside Pt. In our tests it moved some heavy elements' by next to nothing, and Bi's in Bi₂Se₃ by over half."], "caution": "Some of these results are doubtful; see the notes after them.", "values": {"sites": null}, "structure": {"cell": {"a": 4.948, "b": 14.852, "c": 6.98}, "sites": [["Ca", "4k", 0, 0, 0.2541], ["Ca", "8n", 0, 0.3351, 0.2514], ["Pd", "2b", 0.5, 0, 0], ["Pd", "4i", 0, 0.1671, 0], ["Pd", "4j", 0, 0.1699, 0.5], ["Pt", "2c", 0.5, 0, 0.5]], "relaxed_in": "r²SCAN", "starting_structure": "a calculated one from the Alexandria database"}, "ground_state": {"method": "r²SCAN", "program": "dft", "energy_above_hull_meV_per_atom": 14, "magnetic_order": "none"}, "notes_on_the_results": {"notes": ["The gradients are for atoms at rest. Vzz is the tensor's principal value of largest size, in 10²¹ V/m², and η its asymmetry. A site's number counts its element's sites in the structure's order. None is given as a value, since a gradient at Pt didn't settle.", "The gradient at Pt didn't settle, since its Vzz of about +0.50 changes by 0.15 on a coarser mesh of k-points.", "Vzz at other sites: Ca1 +0.31 (with η = 0.97, so of unsure sign), Ca2 −0.31, Pd1 +0.65, Pd2 +0.41, Pd3 −0.25. Vzz at Pd2 and Pd3 is unsure, since it changes much with the k-points.", "At another element's site that isn't called unsure, a coarser mesh of k-points may change the gradient by up to a quarter, or by 0.04 × 10²¹ V/m² where it is small."]}, "run_times": {"this_property": ["r²SCAN single point with electric field gradients, 2 runs (12 atoms, 800 eV cutoff): 25 s (360 k-points) and 47 s (756 k-points) on 16 vCPUs (AMD EPYC)."]}}